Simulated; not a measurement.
{"formula": "Y8PtIn2", "space_group": "C2/m", "property": "relaxed structure and formation energy", "method": {"name": "r²SCAN", "program": "dft", "known_error": "On alloys and other crystals with few anions or none in our tests, it missed measured formation enthalpies by 0.05 eV per atom and volumes by 1.5% on average. Its competing phases and elements may have used any of our builds. Put on one zero, their energies agreed within 0.13 meV per atom in nine of ten, but about one magnetic run in fifty ended in another state."}, "notes": ["A learned potential took the relaxation's first steps, and DFT finished it. No distortion of lower symmetry was looked for, except any that an order of spins or orbitals brings, so the crystal may be unstable against one.", "The values with spin–orbit coupling rest on a further run, with no atom moved. All the others leave it out.", "The hull is built from a list of measured and predicted phases of these elements, in the same method. Most of those were relaxed by a learned potential and then loosely by DFT, which in a few left the potential's cell as it was.", "In our tests the cohesive energies of 22 transition metals missed by 0.4 eV per atom on average, and a compound carries its elements' errors in proportion.", "The states at the Fermi level are averaged over about 0.1 eV.", "A label such as Y1 counts that element's sites, in the structure's order.", "The formation energy is relative to hcp Y (ferromagnetic in r²SCAN, unlike the real metal; the moments lower that metal by about 40 meV per Y atom), fcc Pt and tetragonal In.", "Our list of phases has no other structure of this formula, so none was compared."], "structure": {"cell": {"a": 19.268, "b": 5.083, "c": 6.717, "beta": 105.76}, "sites": [["Y", "4i", 0.0894, 0, 0.4497], ["Y", "4i", 0.1481, 0, 0.9892], ["Y", "4i", 0.2843, 0, 0.6802], ["Y", "4i", 0.4792, 0, 0.2138], ["Pt", "2a", 0, 0, 0], ["In", "4i", 0.3189, 0, 0.2506]], "relaxed_in": "r²SCAN", "before_relaxation": {"source": "a calculated one from the Alexandria database", "space_group": "C2/m", "cell": {"a": 19.139, "b": 5.089, "c": 6.723, "beta": 104.47}, "sites": [["Y", "4i", 0.0901, 0, 0.4531], ["Y", "4i", 0.1478, 0, 0.9863], ["Y", "4i", 0.2865, 0, 0.6843], ["Y", "4i", 0.4798, 0, 0.2196], ["Pt", "2a", 0, 0, 0], ["In", "4i", 0.3166, 0, 0.2476]]}}, "values": {"formation_energy_eV_per_atom": -0.473, "energy_above_hull_meV_per_atom": 88, "cohesive_energy_eV_per_atom": 4.42, "band_gap_eV": 0.0, "states_at_fermi_level_per_eV_per_atom": 0.86, "unenhanced_sommerfeld_coefficient_mJ_per_K2_per_mol_of_atoms": 2.03, "density_g_per_cm3": 5.96, "volume_Å3_per_atom": 28.78, "magnetic_order": "none", "formation_energy_with_spin_orbit_eV_per_atom": -0.473, "band_gap_with_spin_orbit_eV": 0.0, "states_at_fermi_level_with_spin_orbit_per_eV_per_atom": 0.86, "dimensions_of_bonding": 3, "is_polar": false, "nearest_neighbours_Å": {"Y–Pt": 2.87, "Y–In": 3.13}, "neighbours": {"Y1": "1 Pt at 3.04 Å, 10 Y at 3.41 to 3.87 Å and 2 In at 3.42 Å", "Y2": "1 Pt at 2.87 Å, 3 In (2 at 3.16 and 1 at 3.28 Å) and 7 Y at 3.39 to 3.76 Å", "Y3": "4 In (1 at 3.13, 2 at 3.34 and 1 at 3.71 Å) and 8 Y at 3.39 to 3.78 Å", "Y4": "2 Pt at 3.00 Å, 1 In at 3.16 Å and 8 Y at 3.18 to 3.87 Å", "Pt": "8 Y (2 at 2.87, 4 at 3.00 and 2 at 3.04 Å) [cube]", "In": "10 Y at 3.13 to 3.71 Å"}, "lowest_mixture_of_other_formulas": [{"formula": "Y8PtIn3", "space_group": "P6_3mc", "share_of_atoms": 0.545, "formation_energy_eV_per_atom": -0.642, "structure_is_by_analogy": true}, {"formula": "Y14Pt3In3", "space_group": "P4_2/nmc", "share_of_atoms": 0.303, "formation_energy_eV_per_atom": -0.696, "structure_is_by_analogy": true}, {"formula": "Y", "share_of_atoms": 0.151}], "energy_above_that_mixture_meV_per_atom": 88}, "notes_on_the_results": {"notes": ["No lower state came from starting with parallel or opposed spins."]}, "run_times": {"relaxation_and_ground_state": ["The learned potential PET-MAD, first guess at the structure, which DFT may not use (11 atoms): 13 s on 4 vCPUs (AMD EPYC).", "r²SCAN single point, 2 runs (11 atoms): 15 s (144 k-points, light settings) and 59 s (36 k-points, spin-polarised) on 4 vCPUs (AMD EPYC).", "r²SCAN single point, 19 runs (11 atoms): from 12 s (288 k-points) to 35 s (144 k-points, spin-polarised, light settings) on 16 vCPUs (AMD EPYC), summing to 6.6 min.", "r²SCAN relaxation, 3 runs (11 atoms): from 16 s (120 k-points, 6 steps) to 1.8 min (128 k-points, spin-polarised, 9 steps) on 16 vCPUs (AMD EPYC), summing to 3.3 min.", "r²SCAN single point with band energies (11 atoms, 144 k-points, bands at 233 k-points): 18 s on 16 vCPUs (AMD EPYC).", "r²SCAN single point with density of states (11 atoms, 72 k-points, 576-point k-mesh for the density of states): 16 s on 16 vCPUs (AMD EPYC).", "r²SCAN+SOC single point with density of states (11 atoms, 72 k-points, 576-point k-mesh for the density of states): 52 s on 16 vCPUs (AMD EPYC).", "Together these used 3.1 vCPU-hours."]}}